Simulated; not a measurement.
{"formula": "VMn6Ge", "space_group": "P4/mmm", "property": "plasma frequency and Fermi velocity", "method": {"name": "r²SCAN", "program": "The DFT code and BoltzTraP2 26.3.1", "known_error": "In our tests on 28 metals, its plasma frequencies missed the measured ones by 13% in the median and were mostly too high, most of all in the magnets Fe and FeSn, at 1.7 and 2.6 times the measured."}, "notes": ["BoltzTraP2 interpolated the bands from 432 irreducible k-points. The sums over the Fermi surface are at 300 K, without spin–orbit coupling. The plasma frequency is Drude's, unscreened. All electrons are taken to have one mean free path λ, which isn't calculated. Correlations that make electrons heavier are left out.", "These are the figures of the magnetic order that is given, and can change much with that order.", "The remaining notes are on the crystal's structure and ground state.", "r²SCAN can give a metal moments that are too large, or that the real one lacks, and can choose the wrong order.", "r²SCAN's large moments on Mn made several metals' volumes over 5% too large in our tests."], "values": {"plasma_frequency_eV": 3.61, "rms_fermi_velocity_1e5_m_per_s": 3.15, "resistivity_times_mean_free_path_1e-16_ohm_m2": 13.3, "lowest_plasma_frequency_eV": 3.55, "highest_plasma_frequency_eV": 3.72, "resistivity_times_mean_free_path_along_best_axis_1e-16_ohm_m2": 13.1, "resistivity_times_mean_free_path_along_worst_axis_1e-16_ohm_m2": 13.7, "spin_polarisation_of_current_percent": 45}, "structure": {"cell": {"a": 4.289, "c": 6.269}, "sites": [["V", "1a", 0, 0, 0], ["Mn", "1b", 0, 0, 0.5], ["Mn", "1c", 0.5, 0.5, 0], ["Mn", "4i", 0, 0.5, 0.2425], ["Ge", "1d", 0.5, 0.5, 0.5]], "relaxed_in": "r²SCAN", "starting_structure": "a calculated one from the Open Quantum Materials Database"}, "ground_state": {"method": "r²SCAN", "program": "dft", "energy_above_hull_meV_per_atom": 36, "magnetic_order": "ferrimagnetic"}, "notes_on_the_results": {"notes": ["The plasma frequency is 3.55 eV in the ab plane and 3.72 along c, with a root mean square of 3.61.", "The resistivity times λ is 13.1 × 10⁻¹⁶ Ω m² in the ab plane and 13.7 along c, with a harmonic mean of 13.3.", "The mean plasma frequency is 3.07 eV for the majority spin and 1.89 eV for the minority spin, which add in squares. In these sums the two spins have 0.27 and 0.46 states per eV and atom, with root-mean-square velocities of 4.42 and 2.07 × 10⁵ m/s. With one relaxation time, the current's spin polarisation is 45%, in favour of the majority spin."]}, "run_times": {"this_property": ["r²SCAN single point with band energies, 5 runs (8 atoms, 720 k-points, spin-polarised): from 12 s (bands at 75 k-points) to 23 s (bands at 320 k-points) on 16 vCPUs (AMD EPYC), summing to 91 s.", "BoltzTraP2, band interpolation and Boltzmann transport, 3 runs (8 atoms, 11 bands): from 5 s (75 irreducible k-points) to 7 s (432 irreducible k-points) on 4 vCPUs (AMD EPYC), summing to 18 s.", "Together these used 25 vCPU-minutes."]}}